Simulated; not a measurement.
{"formula": "Ti3WC4", "space_group": "I4/mmm", "property": "electric field gradients and quadrupole couplings", "method": {"name": "r²SCAN", "program": "dft", "known_error": "In our tests on 74 crystals, 83 quadrupole couplings of various elements lay typically 10% from the measured ones, and within 25% four times in five, though small ones can be far off."}, "notes": ["The gradients are for atoms at rest. Vzz is the tensor's principal value of largest size. A coupling is the size of eQVzz/h, for the isotope's tabulated quadrupole moment Q (Stone, IAEA, INDC(NDS)-0833, 2021). A site's number counts its element's sites in the structure's order.", "Spin–orbit coupling is left out, which can move the gradients at and beside W. In our tests it moved some heavy elements' by next to nothing, and Bi's in Bi₂Se₃ by over half.", "We haven't compared a gradient at W with measurement, so the known error doesn't cover it."], "caution": "Some of these results are doubtful; see the notes after them.", "structure": {"cell": {"a": 4.32, "c": 8.66}, "sites": [["Ti", "2a", 0, 0, 0], ["Ti", "4d", 0, 0.5, 0.25], ["W", "2b", 0, 0, 0.5], ["C", "4c", 0, 0.5, 0], ["C", "4e", 0, 0, 0.2488]], "relaxed_in": "r²SCAN", "starting_structure": "a calculated one from the Alexandria database"}, "values": {"sites": {"Ti1": {"Vzz_1e21_V_per_m2": -0.93, "asymmetry": 0.0, "Vzz_axis": "along c (towards a neighbouring C)", "isotope": "49Ti", "quadrupole_coupling_size_MHz": 5.53, "highest_NQR_line_MHz": 1.18}, "Ti2": {"Vzz_1e21_V_per_m2": 1.07, "asymmetry": 0.0, "Vzz_axis": "along c (towards a neighbouring C)", "isotope": "49Ti", "quadrupole_coupling_size_MHz": 6.38, "highest_NQR_line_MHz": 1.37}, "W": {"Vzz_1e21_V_per_m2": -2.0, "asymmetry": 0.0}, "C1": {"Vzz_1e21_V_per_m2": -0.29, "asymmetry": 0.34}, "C2": {"Vzz_1e21_V_per_m2": -0.04, "asymmetry": 0.0}}}, "ground_state": {"method": "r²SCAN", "program": "dft", "energy_above_hull_meV_per_atom": 15, "magnetic_order": "none"}, "notes_on_the_results": {"notes": ["At W, C1 and C2, a coarser mesh of k-points may change the gradient by up to a quarter, or by 0.04 × 10²¹ V/m² where it is small."]}, "run_times": {"this_property": ["r²SCAN single point with electric field gradients (8 atoms, 4,800 k-points): 11 s on 16 vCPUs (AMD EPYC).", "r²SCAN single point with electric field gradients (8 atoms, 2,304 k-points): 18 s on 4 vCPUs (AMD EPYC).", "Together these used 4.1 vCPU-minutes."]}}